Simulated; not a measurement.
{"formula": "Ag2SnSiS4", "space_group": "Pmn2_1", "property": "orbital make-up of the electronic states", "method": {"name": "r²SCAN, with Löwdin's projections of the states", "program": "our DFT code", "known_error": "In our tests on 61 crystals, our DFT code and VASP agreed within 0.05 eV on a centre and 1 point on a share nine times in ten, but another choice of orbitals often changes a share by 10 to 60% of itself, and typically moves a centre by 0.1 eV, or by 0.3 for an early metal's d and 0.7 for a metal's p."}, "notes": ["Our DFT code projects the states on free atoms' orbitals, made orthogonal by Löwdin's method, and our own script averages over energy, so counts and shares are approximate.", "A shell's centre is the mean energy of the middle 80% of its filled states, over all its element's atoms, and its marks are the means around their 10% and 90% points. Its count includes its share of the bonds, so a formally empty shell has one too.", "The shares of the highest filled and the lowest empty state are means over any states that are degenerate with them. Those within 0.3 eV can differ, since a flatter band nearby can outweigh that state.", "The rest of the states lies in shells that aren't named, such as most elements' outer s, or in no orbital, as between the atoms. Most metals' empty p shells aren't projected on, so their neighbours' counts and shares take in part of that weight.", "These states are calculated without spin–orbit coupling, which would split Sn 5p.", "The remaining notes are on the crystal's structure and ground state.", "r²SCAN puts Cu's and Ag's filled d levels too high, so such a compound's gap is typically 0.6 to 1.1 eV too narrow, and can close."], "structure": {"cell": {"a": 9.064, "b": 6.502, "c": 6.184}, "sites": [["Ag", "4b", 0.2521, 0.2034, 0], ["Sn", "2a", 0, 0.2665, 0.4628], ["Si", "2a", 0, 0.6645, 1.0016], ["S", "2a", 0, 0.3521, 0.8879], ["S", "2a", 0, 0.6562, 0.3525], ["S", "4b", 0.1954, 0.8149, 0.9045]], "relaxed_in": "r²SCAN", "starting_structure": "a calculated one from the Alexandria database"}, "values": {"filled_shells": {"Ag 4d": {"electrons_per_atom": 9.9, "centre_eV": -3.07, "lower_mark_eV": -4.4, "upper_mark_eV": -1.4}, "Sn 5s": {"electrons_per_atom": 1.8, "centre_eV": -5.44, "lower_mark_eV": -9.2, "upper_mark_eV": -0.8}, "Sn 5p": {"electrons_per_atom": 1.7, "centre_eV": null, "lower_mark_eV": null, "upper_mark_eV": -0.8}, "Si 3p": {"electrons_per_atom": 2.2, "centre_eV": null, "lower_mark_eV": null, "upper_mark_eV": -2.2}, "S 3p": {"electrons_per_atom": 4.7, "centre_eV": -3.15, "lower_mark_eV": -6.1, "upper_mark_eV": -0.7}}, "shares_within_0.3_eV_of_the_valence_band_top_percent": {"S 3p": 64, "Ag 4d": 16, "Sn 5s": 8, "Sn 5p": 7, "Si 3p": 1, "the rest": 3}, "shares_within_0.3_eV_of_the_conduction_band_bottom_percent": {"Sn 5p": 54, "S 3p": 13, "Si 3p": 6, "Ag 4d": 2, "Sn 5s": 2, "the rest": 23}, "shares_of_the_highest_filled_state_percent": {"S 3p": 64, "Sn 5s": 14, "Sn 5p": 10, "Ag 4d": 9, "Si 3p": 1, "the rest": 2}, "shares_of_the_lowest_empty_state_percent": {"Sn 5p": 46, "S 3p": 12, "Si 3p": 10, "Ag 4d": 3, "Sn 5s": 2, "the rest": 27}}, "ground_state": {"method": "r²SCAN", "program": "our DFT code", "energy_above_hull_meV_per_atom": 11, "magnetic_order": "none"}, "notes_on_the_results": {"notes": ["Part of Sn 5p lies far down, among the s bands, which pull its lower mark down to −12.0 eV, and can pull its centre too, which comes out at −4.10 eV, so neither is given as a value.", "Part of Si 3p lies far down, among the s bands, which pull its lower mark down to −13.3 eV, and can pull its centre too, which comes out at −7.27 eV, so neither is given as a value.", "Energies are from the valence-band top, and states are counted down to −12 eV, or −17 for Sn 5s, Sn 5p, Si 3p and S 3p. A shell may have gaps between its marks, so its centre is a mean and needn't be a level. Weight in a distant band can pull a mark far out, and the centre too."]}, "run_times": {"this_property": ["Our DFT code, r²SCAN single point with density of states (16 atoms, 48 k-points, 486-point k-mesh for the density of states): 42 s on 16 vCPUs (AMD EPYC)."]}}